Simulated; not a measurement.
{"material": "amorphous Ge₂₇Si₂₂Sb₁₂Se₃₉", "nominal_atomic_percent": {"Ge": 27.0, "Sb": 12.0, "Se": 39.0, "Si": 22.0}, "how_its_cells_were_made": "A learned potential (a NEP) cooled 6 melts of about 100 atoms (starting temperature 1200 K) at 0.7 K/ps, under 0.3 GPa, and another, PET-MAD, annealed them. VASP, in r²SCAN+rVV10 without spin, then relaxed each glass's atoms and volume at 0 K. The melts were cooled under a load, which was chosen to bring six trial glasses near their measured densities. So fast a quench leaves more disorder than a real glass has, and the composition may really crystallise or unmix.", "cell": "Number 1 of 6. One cell's values scatter about the glass's.", "atoms_in_the_cell": {"Ge": 27, "Sb": 12, "Se": 39, "Si": 22}, "structure": {"method": "A learned potential's quench, last relaxed in r²SCAN+rVV10 by our DFT code.", "cubic_cell_side_angstrom": 13.981, "positions_angstrom": {"Ge": [[3.51, 12.01, 11.79], [11.88, 5.68, 13.93], [0.88, 1.24, 10.87], [7.96, 12.7, 4.29], [8.74, 11.86, 2.07], [4.37, 7.71, 9.77], [0.87, 0.02, 6.61], [10.9, 13.46, 6.83], [0.87, 1.04, 13.38], [2.93, 2.17, 9.55], [1.99, 12.59, 8.31], [12.77, 10.07, 6.79], [3.1, 0.28, 2.87], [11.51, 11.6, 5.37], [12.06, 9.91, 1.6], [0.99, 13.31, 4.21], [7.41, 4.79, 12.9], [3.1, 1.0, 0.42], [7.6, 5.84, 1.18], [7.96, 2.37, 13.19], [4.73, 13.54, 13.32], [5.17, 2.7, 10.66], [10.06, 5.26, 8.59], [10.39, 7.5, 13.2], [9.69, 9.64, 2.41], [12.38, 2.37, 5.43], [8.61, 8.05, 0.79]], "Sb": [[9.03, 0.83, 5.49], [4.15, 3.45, 0.65], [12.46, 9.21, 12.97], [13.2, 7.63, 5.75], [9.25, 5.97, 11.29], [2.22, 10.84, 4.44], [11.0, 1.19, 3.49], [9.76, 9.53, 5.1], [11.29, 4.33, 2.17], [1.16, 7.55, 8.05], [1.35, 10.29, 7.23], [0.11, 9.15, 3.38]], "Se": [[8.51, 3.32, 9.01], [6.76, 12.28, 0.67], [6.49, 6.34, 9.63], [12.59, 3.86, 10.27], [5.43, 3.85, 6.96], [12.73, 7.5, 9.5], [8.46, 11.74, 11.75], [0.2, 2.68, 3.86], [13.96, 3.11, 0.31], [6.72, 8.78, 13.43], [8.85, 6.63, 6.82], [9.48, 9.31, 8.9], [5.93, 9.67, 9.35], [4.33, 12.93, 8.17], [3.83, 2.58, 3.56], [10.68, 6.58, 3.43], [7.66, 2.05, 1.6], [11.62, 4.46, 6.38], [13.94, 12.79, 0.09], [2.85, 9.71, 12.36], [10.27, 13.19, 0.76], [12.09, 11.23, 10.27], [10.79, 0.59, 10.52], [4.02, 7.38, 7.25], [3.18, 11.42, 1.57], [5.47, 13.17, 4.0], [7.61, 13.86, 8.56], [8.19, 4.03, 4.49], [5.94, 9.53, 3.14], [2.6, 1.67, 6.75], [5.4, 6.27, 2.01], [5.05, 4.59, 12.25], [1.54, 6.07, 12.56], [1.27, 12.74, 10.6], [7.78, 10.95, 5.89], [1.73, 5.78, 2.32], [2.46, 4.62, 9.31], [10.42, 2.42, 13.25], [2.21, 5.17, 5.57]], "Si": [[6.91, 13.06, 10.6], [5.38, 11.59, 2.36], [6.38, 4.13, 9.06], [5.07, 11.66, 9.96], [9.81, 11.3, 9.97], [12.69, 1.58, 9.69], [12.57, 13.04, 3.75], [13.83, 7.13, 13.77], [2.13, 3.0, 4.97], [5.32, 8.42, 1.2], [1.31, 7.86, 1.46], [11.13, 4.26, 12.08], [12.75, 0.95, 7.34], [11.78, 9.44, 8.86], [12.25, 12.32, 1.55], [6.28, 0.93, 11.95], [1.79, 4.56, 0.32], [9.79, 13.29, 8.87], [9.84, 5.43, 5.23], [3.6, 5.13, 7.39], [8.68, 4.01, 2.25], [3.16, 9.26, 0.62]]}}, "density": {"method": "The volume that VASP's r²SCAN+rVV10 gave after the learned potential's quench.", "known_error": "It was about 4% under the measured density in 32 chalcogenide glasses and films.", "g_per_cm3": 4.33}, "thermal_conductivity": {"method": "Calculated by the harmonic theory of Allen and Feldman, in r²SCAN+rVV10 without spin, by our plane-wave PAW DFT code. That relaxed the cell's atoms again at its volume, to 0.003 eV/Å, and found its force constants by perturbation theory, at 300 eV and Γ. They were interpolated to 4×4×4 wavevectors. The long-ranged forces of the Born charges are left out in this cell, where the filled and empty levels at that k-point, which may be a defect's, lie within 0.5 eV, and the levels there are smeared by 0.05 eV. A mode's diffusivity sums its couplings to the others by the heat flux, and we gave that sum's delta function a Gaussian's standard deviation of 0.49 meV, which is four spacings of the lower half of the modes. The modes have Bose–Einstein statistics, and the structure is frozen at every temperature. Anharmonicity, the long free paths of sound waves, any electrons' heat and a film's interfaces are left out.", "known_error": "It usually reads low, and it failed its check on changes. For about 35 chalcogenide glasses and films at room temperature, it gave a median of about 0.75 of the measured value, and 0.6 to 1.15 for eight in ten. Most bulk selenides read about 0.7, as did Ge₂Sb₂Te₅, the best-measured film, while one laboratory's films and two Te-rich glasses mostly read high. It followed the changes among bulk Ge–Ga–Se glasses, but among like tellurides it did worse than assuming none. Other temperatures are unchecked, and many such glasses soften or crystallise below 600 K.", "at_300_k_w_per_m_k": 0.186, "along_x_y_and_z_at_300_k_w_per_m_k": [0.182, 0.198, 0.179], "by_temperature_w_per_m_k": {"100 K": 0.164, "150 K": 0.177, "200 K": 0.182, "250 K": 0.185, "300 K": 0.186, "400 K": 0.188, "500 K": 0.189, "600 K": 0.189}}, "run_times": ["r²SCAN+rVV10 relaxation, perturbation theory and Allen–Feldman sums in our DFT code (100 atoms): 693 s on 16 vCPUs (AMD EPYC)."]}